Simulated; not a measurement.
{"formula": "TiCoNi2", "space_group": "Amm2", "property": "relaxed structure and formation energy", "method": {"name": "r²SCAN", "program": "dft", "known_error": "On magnetic metals in our tests, it missed measured formation enthalpies by 0.08 eV per atom and volumes by 2% on average. Its competing phases and elements may have used any of our builds. Put on one zero, their energies agreed within 0.13 meV per atom in nine of ten, but about one magnetic run in fifty ended in another state."}, "notes": ["A learned potential took the relaxation's first steps, and DFT finished it. No distortion of lower symmetry was looked for, except any that an order of spins or orbitals brings, so the crystal may be unstable against one.", "The hull is built from a list of measured and predicted phases of these elements, in the same method. Most of those were relaxed by a learned potential and then loosely by DFT, which in a few left the potential's cell as it was.", "In our tests the cohesive energies of 22 transition metals missed by 0.4 eV per atom on average, and a compound carries its elements' errors in proportion.", "The states at the Fermi level are averaged over about 0.1 eV.", "A label such as Ti1 counts that element's sites, in the structure's order.", "The formation energy is relative to ω-Ti (lower in r²SCAN than its usual form), ferromagnetic fcc Co (lower in r²SCAN than its usual form) and ferromagnetic fcc Ni.", "Our list of phases has no other structure of this formula, so none was compared.", "The relaxed crystal is itself among the listed phases, one from the Materials Project.", "r²SCAN puts the magnetic metals Cr, Fe and Co too low in energy beside many of their compounds, so one that has been made can seem unstable, most of all where that element is among its competing phases. In our tests, the formation energies of CoSb, Co₂P, Zr₂Co, HfCo₂, FeGe, FeSi and Cr₃Si lay about 0.1 to 0.2 eV per atom above measured ones, but those of Pt's alloys with Cr or Fe (CrPt₃, FePt, FePt₃ and Fe₃Pt) lay about as far below.", "r²SCAN can give a metal moments that are too large, or that the real one lacks, and can choose the wrong order."], "values": {"formation_energy_eV_per_atom": -0.345, "energy_above_hull_meV_per_atom": 33, "cohesive_energy_eV_per_atom": 5.02, "band_gap_eV": 0.0, "states_at_fermi_level_per_eV_per_atom": 0.4, "unenhanced_sommerfeld_coefficient_mJ_per_K2_per_mol_of_atoms": 0.94, "density_g_per_cm3": 8.13, "volume_Å3_per_atom": 11.44, "magnetic_order": "ferromagnetic", "kind_of_order_is_decided_in_this_method": true, "net_moment_μB_per_formula_unit": 0.9, "dimensions_of_bonding": 3, "is_polar": true, "nearest_neighbours_Å": {"Co–Co": 2.41, "Co–Ni": 2.44, "Ni–Ni": 2.44, "Ti–Co": 2.52, "Ti–Ni": 2.52}, "neighbours": {"Ti1": "6 Co (2 at 2.52, 2 at 2.53 and 2 at 2.54 Å) and 6 Ni at 2.53 Å [anticuboctahedron]", "Ti2": "10 Ni (2 at 2.52, 6 at 2.53 and 2 at 2.54 Å) and 2 Co at 2.52 Å [anticuboctahedron]", "Ti3": "8 Ni at 2.52 to 2.57 Å and 4 Co (1 at 2.54, 2 at 2.56 and 1 at 2.57 Å) [cuboctahedron]", "Co1 and Co3": "4 Co at 2.41 to 2.64 Å, 4 Ti at 2.52 to 2.56 Å and 4 Ni at 2.51 to 2.52 Å [anticuboctahedron]", "Co2": "8 Ni (2 at 2.44, 4 at 2.51 and 2 at 2.63 Å) and 4 Ti (2 at 2.52 and 2 at 2.57 Å) [anticuboctahedron]", "Ni1 and Ni2": "6 Ni at 2.44 to 2.60 Å, 4 Ti at 2.52 to 2.57 Å and 2 Co at 2.44 to 2.63 Å", "Ni3": "5 Ni at 2.51 to 2.54 Å, 3 Co (2 at 2.51 and 1 at 2.52 Å) and 4 Ti (3 at 2.53 and 1 at 2.54 Å) [cuboctahedron]"}, "shortest_distances_of_other_pairs_Å": {"Ti–Ti": 3.56}, "lowest_mixture_of_other_formulas": [{"formula": "TiNi3", "space_group": "P6_3/mmc", "share_of_atoms": 0.667, "formation_energy_eV_per_atom": -0.465, "structure_is_from": "the Materials Project"}, {"formula": "TiCo", "space_group": "Pm-3m", "share_of_atoms": 0.167, "formation_energy_eV_per_atom": -0.408, "structure_is_from": "the Materials Project"}, {"formula": "Co", "share_of_atoms": 0.167}], "energy_above_that_mixture_meV_per_atom": 33}, "structure": {"cell": {"a": 8.263, "b": 5.034, "c": 8.803}, "sites": [["Ti", "2a", 0, 0, 0], ["Ti", "2b", 0.5, 0, 0.3292], ["Ti", "4c", 0.2482, 0, 0.6651], ["Co", "2a", 0, 0, 0.4942], ["Co", "2b", 0.5, 0, 0.8364], ["Co", "4d", 0, 0.2389, 0.254], ["Ni", "4c", 0.251, 0, 0.1647], ["Ni", "4e", 0.5, 0.2419, 0.0771], ["Ni", "8f", 0.2505, 0.2494, 0.9148]], "relaxed_in": "r²SCAN", "before_relaxation": {"source": "a calculated one from the Materials Project", "space_group": "Amm2", "cell": {"a": 8.287, "b": 5.077, "c": 8.821}, "sites": [["Ti", "2a", 0, 0, 0], ["Ti", "2b", 0.5, 0, 0.3327], ["Ti", "4c", 0.2468, 0, 0.6672], ["Co", "2a", 0, 0, 0.4941], ["Co", "2b", 0.5, 0, 0.8388], ["Co", "4d", 0, 0.2406, 0.253], ["Ni", "4c", 0.25, 0, 0.1665], ["Ni", "4e", 0.5, 0.2423, 0.0803], ["Ni", "8f", 0.25, 0.2494, 0.9165]]}}, "run_times": {"relaxation_and_ground_state": ["The learned potential PET-OMat, first guess at the structure, which DFT may not use (16 atoms): 9 s on 4 vCPUs (AMD EPYC).", "r²SCAN single point, 3 runs (16 atoms, spin-polarised): from 2.0 min (48 k-points) to 6.4 min (256 k-points, light settings) on 4 vCPUs (Intel Xeon), summing to 14 min.", "r²SCAN single point, 2 runs (16 atoms, 256 k-points, spin-polarised, light settings): 5.6 to 6.4 min each on 16 vCPUs (Intel Xeon).", "r²SCAN single point, 2 runs (spin-polarised, light settings): 2.3 min (16 atoms, 256 k-points) and 5.5 min (32 atoms, 128 k-points) on 32 vCPUs (AMD EPYC).", "r²SCAN single point, 3 runs (32 atoms, 128 k-points, spin-polarised, light settings): 2.3 to 3.5 min each on one H100 GPU, summing to 8.6 min.", "r²SCAN relaxation, 2 runs (spin-polarised): 5 s (16 atoms, 240 k-points, 4 steps) and 7 s (32 atoms, 120 k-points, 5 steps) on one H100 GPU.", "r²SCAN relaxation (32 atoms, 120 k-points, spin-polarised, 4 steps): 2.6 min on 16 vCPUs (AMD EPYC).", "r²SCAN single point, 7 runs: from 41 s (16 atoms, 256 k-points, light settings) to 6.6 min (32 atoms, 128 k-points, spin-polarised, light settings) on 4 vCPUs, summing to 26 min.", "r²SCAN single point, 3 runs (spin-polarised): from 57 s (16 atoms, 500 k-points) to 1.9 min (32 atoms, 128 k-points, light settings) on 16 vCPUs, summing to 4.7 min.", "r²SCAN single point (32 atoms, 240 k-points, spin-polarised): 6 s on one H100 GPU.", "r²SCAN single point, with its SCF unconverged, 4 runs (spin-polarised, light settings): from 11 min (16 atoms, 256 k-points) to 35 min (32 atoms, 128 k-points) on 4 vCPUs, summing to 81 min.", "r²SCAN single point, with its SCF unconverged, 2 runs (32 atoms, 128 k-points, spin-polarised, light settings): 6.9 to 22 min each on 16 vCPUs.", "r²SCAN single point with band energies (16 atoms, 480 k-points, bands at 223 k-points, spin-polarised): 6 s on one H100 GPU.", "Together these used 25 vCPU-hours and 9.0 min of an H100."]}}